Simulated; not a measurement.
{"formula": "HfV2", "space_group": "I4_122", "property": "the formation energy and the cohesive energy", "method": {"name": "the RPA on formation and cohesion, starting from the crystal as relaxed in r²SCAN", "program": "VASP 6.6.1", "as_run": ["VASP calculated the energy by the RPA, with exact exchange, on r²SCAN's orbitals, for the structure that r²SCAN relaxed, and moved no atom."], "by_quantity": ["formation energy: RPA"], "in_general": "Exact exchange plus correlation in the random-phase approximation (RPA), on r²SCAN's orbitals, for the relaxed crystal, its elements and most free atoms, without vibrations. It takes metals and magnets. In our tests it missed 41 measured formation enthalpies by 0.05 eV per atom on average, and r²SCAN by 0.07. Twelve light insulators' cohesive energies were 0.1 to 0.4 eV per atom below the measurements in Goldzak et al. (2022). VASP gives the exchange and correlation energies. In a second check, our DFT code repeats them for the crystal and most elements, but no free atom. Our own scripts combine and extrapolate runs with several cutoffs, k-meshes, boxes and frozen cores.", "caveats": ["In our two tests on magnetic alloys the RPA was no surer than r²SCAN: both came within 0.02 eV per atom of CoPt's measured formation enthalpy, and bound FePt about 0.1 too strongly.", "The error is judged from the changes with the k-mesh and from tests against a second program. It leaves out the RPA's own error.", "The RPA's orbitals, r²SCAN's and not PBEsol's, were chosen here partly because they matched measured energies and volumes slightly better, in tests that may have included this crystal."]}, "notes": ["VASP calculated the energy by the RPA, with exact exchange, on r²SCAN's orbitals, for the structure that r²SCAN relaxed, and moved no atom.", "In our two tests on magnetic alloys the RPA was no surer than r²SCAN: both came within 0.02 eV per atom of CoPt's measured formation enthalpy, and bound FePt about 0.1 too strongly.", "The error is judged from the changes with the k-mesh and from tests against a second program. It leaves out the RPA's own error. The calculations went as far as 36 k-points for HfV₂, with reduced cutoffs on the finest mesh."], "structure": {"cell": {"a": 5.403, "c": 6.892}, "sites": [["Hf", "4a", 0, 0, 0], ["V", "8f", 0.5083, 0.25, 0.125]], "relaxed_in": "r²SCAN", "starting_structure": "a measured one from the Crystallography Open Database"}, "values": {"formation_energy_by_the_RPA_in_eV_per_atom": 0.12, "cohesive_energy_by_the_RPA_in_eV_per_atom": null}, "notes_on_the_results": {"notes": ["Formation energy by the RPA: 0.12 ± 0.05 eV per atom, from hcp Hf (space group P6_3/mmc) and bcc V (space group Im-3m), whose energies were found beforehand. Solid Hf and V are as r²SCAN+rVV10 relaxed them.", "r²SCAN itself gives a formation energy of 0.029 eV per atom.", "There is no cohesive energy by the RPA, since this set-up has no energy for a free atom of V. r²SCAN itself gives a cohesive energy of 5.21 eV per atom.", "HfV₂ was run with spin, in the magnetic order that it was relaxed in, and r²SCAN's orbitals give it up to 1.0 μB on an atom."], "on_the_method": {"uncertainty_of_the_calculation": {"formation energy": "0.05 eV per atom"}}}, "run_times": {"this_calculation": ["Choice of k-meshes: 1 s on 4 vCPUs (AMD EPYC).", "VASP, r²SCAN ground state, 2 runs (12 atoms, spin-polarised): 70 s (2×2×2 k-mesh) and 35 min (864 k-points) on 16 vCPUs (AMD EPYC).", "VASP, RPA@r²SCAN total energy with its ground state (12 atoms, 2×2×2 k-mesh, 460 eV cutoff, all bands, 307 eV response cutoff, spin-polarised): 5.7 h on 32 vCPUs (Intel Xeon).", "VASP, RPA@r²SCAN total energy at reduced cutoffs with its ground state, 3 runs (12 atoms, 380 eV cutoff, bands to 213 eV, 145 eV response cutoff, spin-polarised): from 14 min (2×2×2 k-mesh) to 2.3 h (36 k-points) on 32 vCPUs (AMD EPYC), summing to 3.4 h.", "Together these used 300 vCPU-hours."]}}